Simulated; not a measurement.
{"formula": "Cr3O(PO4)3", "space_group": "P2_1/m", "property": "electric field gradients and quadrupole couplings", "method": {"name": "r²SCAN+U (U = 1 eV on Cr)", "program": "dft", "known_error": "In our tests on 74 crystals, none a known magnet or with a U, 83 quadrupole couplings lay typically 10% from the measured ones, but small ones can be far off, and in four salts with nearly degenerate d orbitals Fe's Mössbauer splittings were mostly 1.6 to 3 times too large."}, "notes": ["The gradients are for atoms at rest. Vzz is the tensor's principal value of largest size. A coupling is the size of eQVzz/h, for the isotope's tabulated quadrupole moment Q (Stone, IAEA, INDC(NDS)-0833, 2021). A site's number counts its element's sites in the structure's order.", "The gradients are those of the magnetic state, whose order, uneven filling of the orbitals or slight distortion can give a site a gradient or an asymmetry that the structure's symmetry forbids. Where it makes a site's atoms differ, the largest is given. An NQR line leaves out the hyperfine field of that order, which would split it.", "The remaining notes are on the crystal's structure and ground state.", "r²SCAN+U can choose the wrong magnetic order, or give one to a crystal that really has none."], "caution": "Some of these results are doubtful; see the notes after them.", "structure": {"cell": {"a": 7.3, "b": 6.212, "c": 10.343, "beta": 99.59}, "sites": [["Cr", "2a", 0, 0, 0], ["Cr", "2e", 0.2304, 0.25, 0.5509], ["Cr", "2e", 0.6395, 0.25, 0.8093], ["P", "2e", 0.2621, 0.25, 0.2277], ["P", "2e", 0.2989, 0.25, 0.8738], ["P", "2e", 0.7859, 0.25, 0.5261], ["O", "2e", 0.0831, 0.25, 0.1182], ["O", "2e", 0.2012, 0.25, 0.3615], ["O", "2e", 0.347, 0.25, 0.7329], ["O", "2e", 0.5033, 0.25, 0.9472], ["O", "2e", 0.6654, 0.25, 0.6343], ["O", "2e", 0.8623, 0.25, 0.9065], ["O", "2e", 0.9915, 0.25, 0.5904], ["O", "4f", 0.1958, 0.0473, 0.9007], ["O", "4f", 0.2665, 0.5508, 0.5582], ["O", "4f", 0.3736, 0.0533, 0.2023]], "relaxed_in": "r²SCAN+U (U = 1 eV on Cr)", "starting_structure": "a calculated one from the Alexandria database"}, "values": {"sites": {"Cr1": {"Vzz_1e21_V_per_m2": -5.54, "asymmetry": 0.77, "isotope": "53Cr", "quadrupole_coupling_size_MHz": 20.1, "highest_NQR_line_MHz": 11.0}, "Cr2": {"Vzz_1e21_V_per_m2": 8.84, "asymmetry": 0.28, "isotope": "53Cr", "quadrupole_coupling_size_MHz": 32.1, "highest_NQR_line_MHz": 16.2}, "Cr3": {"Vzz_1e21_V_per_m2": -7.32, "asymmetry": 0.27, "isotope": "53Cr", "quadrupole_coupling_size_MHz": 26.6, "highest_NQR_line_MHz": 13.4}, "P1": {"Vzz_1e21_V_per_m2": 2.81, "asymmetry": 0.46}, "P2": {"Vzz_1e21_V_per_m2": 2.79, "asymmetry": 0.11}, "P3": {"Vzz_1e21_V_per_m2": -2.08, "asymmetry": 0.27}, "O1": {"Vzz_1e21_V_per_m2": -9.69, "asymmetry": 0.83, "Vzz_axis": "at 80° to its shortest bond (to P)", "isotope": "17O", "quadrupole_coupling_size_MHz": 6.0, "highest_NQR_line_MHz": 1.63}, "O2": {"Vzz_1e21_V_per_m2": 10.7, "asymmetry": 0.06, "Vzz_axis": "towards a neighbouring P", "isotope": "17O", "quadrupole_coupling_size_MHz": 6.61, "highest_NQR_line_MHz": 1.98}, "O3": {"Vzz_1e21_V_per_m2": -9.96, "asymmetry": 0.68, "Vzz_axis": "along b", "isotope": "17O", "quadrupole_coupling_size_MHz": 6.16, "highest_NQR_line_MHz": 1.72}, "O4": {"Vzz_1e21_V_per_m2": 7.21, "asymmetry": 0.88, "Vzz_axis": "at 35° to its shortest bond (to P)", "isotope": "17O", "quadrupole_coupling_size_MHz": 4.46, "highest_NQR_line_MHz": 1.2}, "O5": {"Vzz_1e21_V_per_m2": 10.5, "asymmetry": 0.31, "Vzz_axis": "towards a neighbouring P", "isotope": "17O", "quadrupole_coupling_size_MHz": 6.51, "highest_NQR_line_MHz": 1.92}, "O6": {"Vzz_1e21_V_per_m2": -3.0, "asymmetry": 0.05, "Vzz_axis": "along b", "isotope": "17O", "quadrupole_coupling_size_MHz": 1.86, "highest_NQR_line_MHz": 0.557}, "O7": {"Vzz_1e21_V_per_m2": 10.8, "asymmetry": 0.29, "Vzz_axis": "at 17° to its shortest bond (to P)", "isotope": "17O", "quadrupole_coupling_size_MHz": 6.66, "highest_NQR_line_MHz": 1.96}, "O8": {"Vzz_1e21_V_per_m2": 8.77, "asymmetry": 0.09, "Vzz_axis": "at 15° to its shortest bond (to P)", "isotope": "17O", "quadrupole_coupling_size_MHz": 5.43, "highest_NQR_line_MHz": 1.63}, "O9": {"Vzz_1e21_V_per_m2": 9.08, "asymmetry": 0.14, "Vzz_axis": "at 14° to its shortest bond (to P)", "isotope": "17O", "quadrupole_coupling_size_MHz": 5.62, "highest_NQR_line_MHz": 1.68}, "O10": {"Vzz_1e21_V_per_m2": 10.2, "asymmetry": 0.33, "Vzz_axis": "at 13° to its shortest bond (to P)", "isotope": "17O", "quadrupole_coupling_size_MHz": 6.3, "highest_NQR_line_MHz": 1.85}}}, "ground_state": {"method": "r²SCAN+U", "program": "dft", "energy_above_hull_meV_per_atom": 72, "magnetic_order": "ferromagnetic"}, "notes_on_the_results": {"notes": ["By Löwdin's projections, O2's p orbital along the axis of Vzz holds 1.54 electrons, and the two across it 1.79 each on average; O5's p orbital along the axis of Vzz holds 1.52 electrons, and the two across it 1.76 each on average; O7's p orbital along the axis of Vzz holds 1.51 electrons, and the two across it 1.77 each on average. These counts move charge from anions to cations, so they compare only between sites with like neighbours, and to about 0.03 electron. In our tests such counts followed large changes of a gradient, but not always those of about 10%.", "At Cr1, Cr2, Cr3, P1, P2 and P3, a coarser mesh of k-points may change the gradient by up to a quarter, or by 0.04 × 10²¹ V/m² where it is small.", "Where the asymmetry is near 1, Vzz's sign and axis say little.", "The remaining notes are on the crystal's structure and ground state.", "The electrons with a U may settle in several states, and this is the lowest that a search found in this cell.", "The ground state's Fermi level lies about 0.9 eV below a gap of about 1.0 eV, with 4 holes between them for every 38 atoms.", "The crystal comes out as a metal with its U, which suits insulators: a U favours moments, and an order of charges or orbitals that would open a gap can be missed."]}, "run_times": {"this_property": ["r²SCAN+U single point with electric field gradients, 2 runs (38 atoms, spin-polarised): 94 s (120 k-points) and 2.2 min (240 k-points) on 16 vCPUs (AMD EPYC).", "r²SCAN+U single point (38 atoms, 240 k-points, spin-polarised): 4.9 min on 16 vCPUs (Intel Xeon).", "Together these used 2.3 vCPU-hours."]}}